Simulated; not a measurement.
{"formula": "K2Cr2HAsO10", "space_group": "P3_2", "property": "refractive index and optical absorption", "method": {"name": "r²SCAN by independent particles, moved to HSE06's gap, without excitons, local fields, phonons or spin–orbit coupling", "program": "dft", "known_error": "In our tests on 54 crystals with direct gaps over 1.2 eV, it missed the refractive index measured below the gap by 3% on average, while Abbe numbers were about a quarter too high, and absorption near the edge was often only half the measured."}, "notes": ["The chromate ion also absorbs light below this gap, by an excitation within the ion, so the gap is no edge of absorption. The onsets and the Abbe number are then too high, and the index too low.", "The onsets share the error of HSE06's gap. We have no test on chromates, and in our tests on 35 oxides of other early transition metals with wide gaps, HSE06 lay 1.0 eV above the measured edge of absorption on average.", "The remaining notes are on the crystal's structure and ground state.", "In a chromate or an alkali metal's vanadate, the gap in r²SCAN can be too wide, as four were by 15 to 23% in our tests."], "values": {"refractive_index_at_long_wavelengths": 1.8, "electronic_permittivity": 3.23, "refractive_index_at_589_nm": 1.84, "refractive_index_at_589_nm_by_polarisation": {"across c": 1.83, "along c": 1.88}, "birefringence_at_long_wavelengths": 0.049, "birefringence_at_589_nm": 0.053, "abbe_number": 23, "onset_of_direct_absorption_at_1_per_μm_eV": 4.41, "onset_above_band_gap_eV": 0.02, "onset_of_direct_absorption_at_10_per_μm_eV": 4.56, "direct_absorption_at_589_nm_per_μm": 0, "efficiency_of_an_ideal_solar_cell_0.5_μm_thick_by_direct_absorption_percent": 0.0}, "structure": {"cell": {"a": 7.715, "c": 14.454}, "sites": [["K", "3a", 0.0018, 0.3888, 0], ["K", "3a", 0.461, 0.0093, 0.8278], ["Cr", "3a", 0.0093, 0.4259, 0.7577], ["Cr", "3a", 0.4295, 0.014, 0.5737], ["H", "3a", 0.0354, 0.0568, 0.4507], ["As", "3a", 0.0214, 0.8841, 0.9783], ["O", "3a", 0.0587, 0.0337, 0.3834], ["O", "3a", 0.0881, 0.5962, 0.3131], ["O", "3a", 0.1105, 0.0029, 0.8809], ["O", "3a", 0.1435, 0.6185, 0.8205], ["O", "3a", 0.177, 0.3595, 0.6987], ["O", "3a", 0.1499, 0.3901, 0.184], ["O", "3a", 0.352, 0.1669, 0.6387], ["O", "3a", 0.3802, 0.1373, 0.1558], ["O", "3a", 0.531, 0.4165, 0.3479], ["O", "3a", 0.554, 0.3994, 0.8356]], "relaxed_in": "r²SCAN", "starting_structure": "a measured one from the Crystallography Open Database"}, "ground_state": {"method": "r²SCAN", "program": "dft", "energy_above_hull_meV_per_atom": 7, "magnetic_order": "none"}, "notes_on_the_results": {"notes": ["Every transition is moved up by 1.27 eV, which makes the least direct gap 4.40 eV, as in HSE06. That is also its band gap, to within 0.02 eV. The calculated cell is nearly 2 copies of a smaller one, whose bands it folds together, so the least direct gap here may be an indirect gap of that smaller cell.", "The transition across r²SCAN's least direct gap, at Γ in this cell's folded zone, is weak: its Kane energy 2|p|²/m is 0.12 eV, as a mean over polarisations (0.06 across c and 0.25 along c). That is summed over the 3 transitions within about 0.03 eV of the lowest. The first transition at that point whose mean Kane energy is 1 eV or more lies 0.94 eV higher.", "The polarisations' onsets lie close together: their spread, from where one reaches 1 per μm to where all do, is 0.02 eV.", "Up to 11 eV, the mean ε₂, smoothed by 0.1 eV, has 9 peaks, of which the lowest in energy and the most prominent are 1.8 at 4.7 eV, 3.9 at 5.3 eV, 4.0 at 8.5 eV and 2.8 at 10.5 eV."]}, "run_times": {"this_property": ["HSE06 single point with band energies (48 atoms, 9 k-points, bands at 3 k-points): 71 s on 16 vCPUs (AMD EPYC).", "r²SCAN single point with independent-particle optics (48 atoms, 32 k-points, 367 bands, k·p interpolation between the k-points): 56 s on 16 vCPUs (AMD EPYC).", "r²SCAN single point with independent-particle optics (48 atoms, 32 k-points, 1 k-point for the optics, 108 empty bands): 44 s on 16 vCPUs (AMD EPYC).", "Together these used 46 vCPU-minutes."]}}